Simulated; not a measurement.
{"formula": "PtSO4", "space_group": "P4_2/m", "property": "lattice thermal conductivity", "of": {"temperature_K": 300}, "method": {"name": "the phonons' Boltzmann equation with three-phonon, four-phonon and isotope scattering, and wave-like tunnelling between branches, on forces from r²SCAN", "program": "The DFT code, phono3py 4.13 and FourPhonon 1.3, with our own scripts for the force constants", "known_error": "In our test of r²SCAN near 300 K on 44 crystals that are bonded in three dimensions, it lay typically 13% above single crystals' measured values and 50% above polycrystals', and one in ten was off by a factor of 2."}, "notes": ["The conductivity is a mean over directions, for the perfect lattice as it is at 0 K, whether or not that survives to this temperature.", "The force constants were fitted to the forces in 118 randomly displaced supercells, with Born charges found by perturbation theory with r²SCAN.", "The strongest bonds set the cubic forces' share, which says little of a loosely held atom.", "The carriers' medians are weighted by the heat that each mode carries, and that of the free path needn't be the product of the other two. These medians follow whichever modes still carry the heat, so more scattering can raise them.", "Branches are counted from the lowest at each wavevector.", "The phonons' mesh has 845 wavevectors, and a listed mode's share of the heat is that of all its equivalent wavevectors together. The modes nearest Γ also stand for the longer waves that the mesh misses, so their shares, and those of the lowest frequencies, depend on the mesh.", "Tunnelling between branches is in the conductivity, and is left out of the shares of the heat and of the medians.", "The grains' walls are taken to scatter every phonon. The values by axis within one grain include tunnelling.", "The crystal is taken as perfectly ordered, and any mixing of its elements on one kind of site, as in a solid solution, would usually lower the conductivity, and greatly if their masses differ widely.", "Wavevectors q are in the reciprocal axes of the conventional cell.", "The values leave out spin–orbit coupling.", "The remaining notes are on the crystal's structure and ground state.", "In our tests on compounds of Rh, Ir, Pd, Pt or Au with oxygen or a halogen, the gap in r²SCAN was typically 30 to 50% narrower than HSE06's, which may itself be too wide.", "With spin–orbit coupling a gap in r²SCAN is usually too narrow, so it needn't be nearer the real one than the gap without."], "caution": "Some of these results are doubtful; see the notes after them.", "values": {"conductivity_W_per_m_K": 20, "conductivity_by_axis_W_per_m_K": {"a": 18, "b": 18, "c": 26}, "isotopically_pure_conductivity_W_per_m_K": 21, "conductivity_in_100_nm_grains_W_per_m_K": 11, "conductivity_by_axis_within_one_100_nm_grain_W_per_m_K": {"a": 10, "b": 10, "c": 12}, "frequency_below_which_heat_is_carried_in_100_nm_grains_cm-1": {"50%": 86, "90%": 182}, "percent_of_heat_by_the_lowest_three_branches_in_100_nm_grains": 52, "lattice_thermal_diffusivity_mm2_per_s": 11, "isochoric_heat_capacity_MJ_per_m3_K": 1.92, "heat_carriers": {"median_free_path_nm": 85, "median_speed_km_per_s": 2.3, "median_lifetime_ps": 32, "percent_of_heat_capacity_that_carries_half_the_heat": 2.8}, "frequency_below_which_heat_is_carried_cm-1": {"50%": 60, "90%": 135}, "percent_of_heat_by_frequency_cm-1": {"0 to 20": 9, "20 to 40": 18, "40 to 60": 23, "60 to 80": 13, "80 to 100": 14, "100 to 120": 9, "120 to 140": 5, "140 to 160": 2, "160 to 180": 2, "180 to 200": 2, "over 200": 4}, "percent_of_heat_by_branch": {"1": 17, "2": 21, "3": 30, "4": 6, "5": 11, "6": 3, "7 to 36": 12}, "modes_that_carry_the_most_heat": [{"branch": 3, "at": "q = (1/13, 0, 1/5)", "equivalent_wavevectors": 8, "frequency_cm-1": 43, "speed_km_per_s": 4.9, "lifetime_ps": 92, "percent_of_heat": 4.4}, {"branch": 3, "at": "q = (1/13, 1/13, 1/5)", "equivalent_wavevectors": 8, "frequency_cm-1": 46, "speed_km_per_s": 4.7, "lifetime_ps": 82, "percent_of_heat": 3.1}, {"branch": 3, "at": "q = (0, 0, 1/5)", "equivalent_wavevectors": 2, "frequency_cm-1": 40, "speed_km_per_s": 5.2, "lifetime_ps": 130, "percent_of_heat": 2.4}, {"branch": 3, "at": "q = (2/13, 0, 1/5)", "equivalent_wavevectors": 8, "frequency_cm-1": 52, "speed_km_per_s": 4.2, "lifetime_ps": 63, "percent_of_heat": 1.7}, {"branch": 3, "at": "q = (1/13, 2/13, 1/5)", "equivalent_wavevectors": 8, "frequency_cm-1": 54, "speed_km_per_s": 4.2, "lifetime_ps": 60, "percent_of_heat": 1.6}, {"branch": 1, "at": "q = (1/13, 0, 0)", "equivalent_wavevectors": 4, "frequency_cm-1": 7, "speed_km_per_s": 1.9, "lifetime_ps": 430, "percent_of_heat": 1.4}, {"branch": 3, "at": "q = (1/13, 1/13, 0)", "equivalent_wavevectors": 4, "frequency_cm-1": 23, "speed_km_per_s": 3.2, "lifetime_ps": 160, "percent_of_heat": 1.4}, {"branch": 2, "at": "q = (1/13, 0, 0)", "equivalent_wavevectors": 4, "frequency_cm-1": 10, "speed_km_per_s": 1.8, "lifetime_ps": 420, "percent_of_heat": 1.4}], "heat_capacity_weighted_anharmonic_linewidth_percent_of_frequency": 0.83, "cubic_forces_at_classical_thermal_displacements_percent_of_harmonic": 13, "four_phonon_percent_of_heat_carrying_phonons_scattering": 11, "tunnelling_percent_of_conductivity": 1}, "structure": {"cell": {"a": 4.321, "c": 8.829}, "sites": [["Pt", "2c", 0, 0.5, 0], ["S", "2e", 0, 0, 0.25], ["O", "8k", 0.1874, 0.2173, 0.1571]], "relaxed_in": "r²SCAN", "starting_structure": "a calculated one from the Open Quantum Materials Database"}, "ground_state": {"method": "r²SCAN", "program": "dft", "energy_above_hull_meV_per_atom": 0, "magnetic_order": "none"}, "notes_on_the_results": {"notes": ["The conductivity would be 13% higher without four-phonon scattering, and 2% lower in the relaxation-time approximation.", "Our own correction for the longest sound waves, which phono3py's mesh samples poorly, gives 9% of the conductivity.", "By the fitted force constants, the lowest optical mode at Γ is 102 cm⁻¹, moving the atoms mostly perpendicular to c, with 87% of its kinetic energy on Pt and 12% on O; and the lowest mode of the waves that double the cell, at Z, is 28 cm⁻¹, moving the atoms mostly perpendicular to c, with 58% of its kinetic energy on Pt, 28% on O and 14% on S. Under 40 cm⁻¹ the fit can be off by tens of cm⁻¹, and can hide a weak instability. A mode can be low because its atoms are heavy, so these shares needn't show which atom is held most loosely.", "A separate calculation of its harmonic spectrum, by frozen waves, found no imaginary mode at its own wavevectors.", "The remaining notes are on the crystal's structure and ground state.", "An estimate puts this formula's other structure higher. It rests on a stored DFT result in the DFT code's r²SCAN+rVV10, shifted by a fit to the scale of the DFT code's r²SCAN. Only the shift depends on a structure that a learned potential relaxed."]}, "run_times": {"this_property": ["Drawing of randomly displaced supercells: 2 s on 4 vCPUs (AMD EPYC).", "r²SCAN single point, 74 runs: from 10 s (36 atoms, 2×2×2 k-mesh) to 25 s (48 atoms, 2×2×2 k-mesh) on 4 vCPUs (AMD EPYC), summing to 20 min.", "r²SCAN single point, 48 runs (60 atoms): from 7 s (6 k-points) to 13 s (2×2×2 k-mesh) on 16 vCPUs (AMD EPYC), summing to 7.5 min.", "r²SCAN DFPT permittivity and Born charges with their ground state (12 atoms, 100 k-points, further k-points of its own for the field's response): 9 s on 16 vCPUs (AMD EPYC).", "phono3py and FourPhonon, phonon Boltzmann transport with three-phonon scattering and randomly sampled four-phonon processes, after a fit of force constants to given forces (12 atoms, 845 three-phonon q-points): 3.6 min on 16 vCPUs (AMD EPYC).", "Together these used 4.3 vCPU-hours."]}}